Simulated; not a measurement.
{"formula": "Mn2Co2NiPtAl2", "space_group": "P-4m2", "property": "Bader charges", "method": {"name": "r²SCAN, with Bader's analysis of the density", "program": "our DFT code", "known_error": "In our tests on over 100 crystals, our DFT code's and VASP's mean charges of an element differed by 0.01 e in the median, and by about 0.3 e at most, in perchlorates, where our DFT code's match a calculation with all the electrons."}, "notes": ["Sites are numbered by element in the order of the structure's list, and are given only where an element's atoms differ by 0.05 e or more.", "A Bader charge is not an oxidation state: in a salt it's usually smaller, and in an alloy it also counts how the atoms share the space.", "Our own script averages the atoms' charges, and gives any maximum of the density on a bond between two like atoms of a non-metal or metalloid to those atoms.", "Electrons between the atoms, as in an electride, count as an atom's unless the density has a maximum there.", "The values leave out spin–orbit coupling.", "The remaining notes are on the crystal's structure and ground state.", "r²SCAN puts the magnetic metals Cr, Fe and Co too low in energy beside many of their compounds, so one that has been made can seem unstable, most of all where that element is among its competing phases.", "r²SCAN can give a metal moments that are too large, or that the real one lacks, and can choose the wrong order."], "values": {"mean_charges_e": {"Mn": 0.63, "Co": -0.71, "Ni": -1.28, "Pt": -2.35, "Al": 1.9}, "charges_of_unlike_sites_e": {"Co1": -0.88, "Co2": -0.55}, "mean_basin_volumes_Å3": {"Mn": 10.5, "Co": 14.3, "Ni": 16.0, "Pt": 23.0, "Al": 5.8}}, "structure": {"cell": {"a": 4.127, "c": 5.878}, "sites": [["Mn", "2g", 0, 0.5, 0.2367], ["Co", "1a", 0, 0, 0], ["Co", "1c", 0.5, 0.5, 0.5], ["Ni", "1b", 0.5, 0.5, 0], ["Pt", "1d", 0, 0, 0.5], ["Al", "2g", 0, 0.5, 0.7569]], "relaxed_in": "r²SCAN", "starting_structure": "a calculated one from the Open Quantum Materials Database"}, "ground_state": {"method": "r²SCAN", "program": "our DFT code", "energy_above_hull_meV_per_atom": 8, "magnetic_order": "ferromagnetic"}, "run_times": {"this_property": ["Our DFT code, r²SCAN single point with Bader charges (8 atoms, 864 k-points, spin-polarised): 2.3 min on 4 vCPUs (AMD EPYC)."]}}